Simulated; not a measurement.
{"material": "amorphous SiO₂/largely crystalline HfO₂ with an oxide layer of 50% Ce and 50% Gd", "family": "dipole layers between amorphous silica and largely crystalline hafnia", "design": {"dopant": "Ce", "codopant": "Gd", "share": 50}, "added_cations_1e14_per_cm2": {"Ce": 3.63, "Gd": 3.63}, "method": "Learned potentials made this structure. NEP89 quenched the two films, and PET-MAD relaxed them, and then, with every mass set to 25 u, melted the middle of the stack at 5000 K, held it at 3200 K for 4.5 ps, cooled it to 1400 K in 9 ps and then to 100 K, and relaxed it. r²SCAN in VASP at 420 eV (PAW, Γ point, dipole correction) then relaxed it for up to 12 steps, towards 0.12 eV/Å. Atoms tagged 0 stayed where the potentials put them, and those tagged 2 moved as one body. A threshold shift is the vacuum step of a blank, which is the same stack with a layer of HfO₂, less this stack's. The learned potential is poor for open 4f shells, so it melted Y in place of Gd, and only the DFT relaxation tells the two apart. There Gd is trivalent, with its 4f electrons held in the core, so their levels are left out of the gap. Our DFT code has no PAW file of Eu, Gd or Yb with 4f in the core, so VASP calculated these cells. The undoped ones are our DFT code's.", "check_against_measurements": "This method missed its check: for six elements, differences between mean shifts were 0.32 V off, where 0.25 was allowed and predicting no change gives 0.44. That supports a large change's direction, and not its size. The other quantities are unchecked. No measured shift was compared for Ce. Measured with Gd alone, in other stacks: about −0.35 V from a cap of unknown dose, though +0.11 V without the gate's silicon overlayer (Caraveo-Frescas et al., Applied Physics Letters, 2012).", "limits": "There is no silicon channel, gate metal or fixed charge, and the layer was put at the interface by hand. The potentials have no explicit long-range electrostatics. PET-MAD's energies favour large dipoles more than r²SCAN's do, so it probably exaggerates differences between layers. The slab's free faces can set its gap. The melt's height is fixed by an assumed volume for each oxide, which the added thickness mostly repeats.", "note": "This is one small glass. Its step scatters from glass to glass by 0.6 to 1.2 V, depending on the layer, so only the mean of many is a prediction. A state's shares are of its weight inside VASP's PAW spheres, and another division would give other shares.", "zero_of_the_shifts": "The blank only adds HfO₂ to HfO₂, which should shift nothing, yet its vacuum step lies 0.26 ± 0.05 V from that of the stack with no layer, for an unknown cause. So the zero of these shifts is unsure by about that much, and those from the blank were mostly more negative than the measured ones.", "threshold_shift_of_all_cells_V": {"mean": -0.372, "standard_error": 0.061, "cells": 125, "mean_from_the_stack_with_no_layer": -0.116}, "r2SCAN": {"vacuum_step_hafnia_less_silica_eV": -1.193, "slab_gap_eV": 1.513, "highest_filled_state_shares": {"O": 0.91, "Si": 0.0, "Hf": 0.06, "Ce": 0.03, "Gd": 0.0}, "lowest_empty_state_shares": {"O": 0.0, "Si": 0.0, "Hf": 0.0, "Ce": 1.0, "Gd": 0.0}, "threshold_shift_V": -0.467, "largest_force_left_eV_per_angstrom": 0.22, "dopants": {"Ce": {"effective_coordination_number": 4.3, "oxygen_bond_angstrom": 2.181, "share_of_its_oxygens_on_Si": 0.12, "share_of_its_oxygens_on_Hf": 0.76}, "Gd": {"effective_coordination_number": 5.6, "oxygen_bond_angstrom": 2.306, "share_of_its_oxygens_on_Si": 0.35, "share_of_its_oxygens_on_Hf": 0.55}}, "Si_O_Si_bridges": 44, "oxygens_on_one_Si": 8, "O_O_bonds": 0}, "structure_from_the_learned_potentials": {"cell_angstrom": [10.5, 10.5, 29.0], "elements": "O O O O O O Si O O O O Si O Si O O O O O O Si Si O O O Si O O Si Si O O Si O O O Si Si O O O Si O Si O Si O O O O O Si Si Si O O Si Si O Si O Si O Si O O O Si O O O Si O Hf Hf O O Hf O Hf Hf O O Hf O O Hf O O O O O Hf Hf Hf O O O O O O Hf O Hf O O O Hf O Hf O Hf Hf Hf O O Hf O O O O O O Hf O O O O O O O O Hf O O O Hf Hf O O Hf Hf O O O O O Ce O O O Ce Gd Gd O O O Ce Ce O Gd O Gd O O O", "tags": "0111001010010010101010111001010000101100101101000110011100100100110111011222112211222222211111112221222212221112211111212111122211211221212221111111111111111111111111", "positions_angstrom": [[5.513, 0.102, 5.341], [9.722, 0.938, 9.826], [7.855, 6.515, 12.055], [6.417, 6.996, 9.943], [1.048, 9.253, 6.105], [4.401, 6.578, 8.229], [4.371, 3.32, 9.462], [0.268, 1.223, 5.3], [4.317, 1.888, 10.304], [9.171, 1.807, 7.286], [7.974, 6.078, 5.172], [3.342, 1.904, 11.633], [6.774, 4.021, 6.15], [9.333, 6.546, 7.914], [8.197, 0.728, 11.797], [2.059, 8.61, 8.418], [0.094, 5.854, 12.61], [5.366, 3.629, 8.232], [9.1, 6.593, 9.541], [2.837, 3.448, 8.792], [5.173, 7.639, 9.157], [8.251, 4.642, 5.95], [5.157, 5.287, 13.14], [8.183, 8.772, 10.696], [3.595, 4.656, 15.265], [6.03, 10.327, 8.355], [4.247, 4.987, 6.187], [6.509, 0.185, 9.832], [10.263, 1.562, 8.438], [2.422, 8.439, 9.995], [8.074, 7.434, 7.359], [4.642, 2.486, 5.933], [9.298, 1.867, 5.666], [9.106, 3.44, 5.228], [0.251, 0.561, 12.265], [2.879, 0.58, 5.84], [7.299, 10.056, 11.085], [1.464, 5.987, 11.827], [4.71, 0.629, 7.814], [7.489, 8.835, 5.245], [1.91, 2.374, 11.025], [4.408, 0.924, 6.224], [4.955, 4.284, 10.683], [1.632, 10.234, 12.15], [7.22, 0.104, 7.302], [3.893, 5.728, 14.071], [5.75, 8.758, 8.118], [9.016, 5.047, 7.34], [2.831, 7.26, 6.284], [2.987, 0.6, 12.499], [1.874, 9.82, 10.606], [1.318, 0.357, 6.22], [1.547, 7.996, 7.011], [1.583, 3.464, 9.85], [2.625, 6.014, 13.06], [1.573, 4.833, 10.678], [7.268, 7.373, 5.925], [4.265, 6.544, 6.607], [6.272, 9.771, 12.301], [5.257, 3.793, 6.619], [1.049, 0.831, 7.757], [5.313, 3.918, 12.259], [5.643, 7.14, 5.965], [7.098, 10.354, 5.69], [9.558, 2.928, 11.874], [4.052, 8.287, 10.14], [0.276, 7.023, 7.293], [9.67, 1.417, 11.413], [4.097, 2.89, 12.696], [0.303, 3.041, 8.975], [8.124, 0.929, 5.028], [7.924, 7.152, 10.57], [9.594, 1.936, 20.026], [0.4, 1.882, 23.541], [0.4, 7.137, 23.54], [5.653, 3.035, 23.963], [1.618, 8.972, 13.126], [3.528, 3.182, 16.618], [9.154, 8.287, 23.964], [9.151, 9.722, 22.436], [1.701, 0.496, 16.849], [7.146, 5.26, 17.638], [2.145, 8.285, 23.966], [7.4, 7.138, 23.545], [7.4, 0.633, 21.955], [3.899, 0.633, 21.953], [2.15, 4.471, 22.443], [5.651, 8.286, 23.972], [9.151, 5.844, 23.913], [5.949, 9.853, 20.287], [2.953, 9.263, 16.51], [4.344, 7.114, 14.827], [9.032, 10.404, 16.181], [0.315, 5.993, 19.824], [7.264, 9.093, 18.98], [5.451, 8.943, 17.58], [7.404, 3.359, 22.148], [3.9, 5.884, 21.958], [0.403, 5.876, 21.96], [8.522, 4.626, 15.226], [0.402, 3.35, 22.151], [3.9, 7.135, 23.544], [5.647, 0.595, 23.91], [2.149, 9.72, 22.434], [7.073, 0.454, 17.875], [0.4, 8.6, 22.141], [2.153, 5.843, 23.914], [5.652, 4.476, 22.439], [3.869, 6.43, 18.145], [0.313, 0.245, 19.782], [1.206, 9.59, 18.313], [5.65, 9.723, 22.44], [9.154, 4.473, 22.442], [7.473, 5.65, 19.678], [5.664, 4.809, 20.298], [8.525, 3.039, 18.043], [0.062, 2.97, 18.428], [8.962, 9.836, 20.163], [2.148, 3.032, 23.971], [3.707, 3.526, 18.613], [3.901, 3.358, 22.154], [1.574, 1.921, 19.51], [2.291, 10.126, 20.422], [3.743, 5.252, 19.704], [6.464, 7.283, 19.208], [9.149, 0.592, 23.908], [3.901, 8.606, 22.155], [0.4, 0.626, 21.956], [5.604, 2.629, 16.517], [3.756, 0.497, 18.371], [7.399, 5.885, 21.96], [9.173, 4.659, 20.369], [5.212, 0.325, 16.778], [9.151, 3.034, 23.968], [5.648, 5.844, 23.912], [3.465, 1.299, 15.959], [7.401, 1.889, 23.537], [3.549, 1.534, 19.998], [7.399, 8.607, 22.154], [2.149, 0.59, 23.907], [3.899, 1.885, 23.539], [7.513, 3.413, 16.444], [5.493, 2.105, 20.059], [1.967, 4.6, 20.363], [8.143, 1.697, 15.463], [1.98, 7.173, 19.767], [8.226, 9.688, 14.414], [3.146, 8.674, 18.828], [0.21, 4.969, 18.104], [9.124, 6.92, 19.133], [8.551, 8.794, 17.237], [7.456, 1.674, 19.869], [6.948, 1.09, 13.718], [5.601, 6.862, 16.974], [0.469, 10.154, 15.543], [0.461, 7.043, 15.837], [5.73, 10.247, 14.983], [6.686, 8.233, 13.919], [1.873, 8.12, 15.01], [1.542, 2.651, 16.931], [9.123, 6.519, 16.793], [10.232, 0.968, 17.688], [8.832, 4.677, 12.97], [7.265, 7.125, 15.48], [6.718, 3.257, 12.715], [1.724, 7.269, 10.849]]}, "structure_after_r2SCAN": {"cell_angstrom": [10.5, 10.5, 29.0], "elements": "O O O O O O Si O O O O Si O Si O O O O O O Si Si O O O Si O O Si Si O O Si O O O Si Si O O O Si O Si O Si O O O O O Si Si Si O O Si Si O Si O Si O Si O O O Si O O O Si O Hf Hf O O Hf O Hf Hf O O Hf O O Hf O O O O O Hf Hf Hf O O O O O O Hf O Hf O O O Hf O Hf O Hf Hf Hf O O Hf O O O O O O Hf O O O O O O O O Hf O O O Hf Hf O O Hf Hf O O O O O Ce O O O Ce Gd Gd O O O Ce Ce O Gd O Gd O O O", "tags": "0111001010010010101010111001010000101100101101000110011100100100110111011222112211222222211111112221222212221112211111212111122211211221212221111111111111111111111111", "positions_angstrom": [[5.513, 0.102, 5.341], [9.672, 0.927, 9.804], [7.772, 6.518, 12.011], [6.402, 6.99, 9.919], [1.048, 9.253, 6.105], [4.401, 6.578, 8.229], [4.354, 3.332, 9.439], [0.268, 1.223, 5.3], [4.324, 1.905, 10.288], [9.171, 1.807, 7.286], [7.974, 6.078, 5.172], [3.369, 1.967, 11.624], [6.774, 4.021, 6.15], [9.333, 6.546, 7.914], [8.156, 0.718, 11.816], [2.059, 8.61, 8.418], [-0.001, 6.015, 12.523], [5.366, 3.629, 8.232], [9.088, 6.593, 9.538], [2.837, 3.448, 8.792], [5.159, 7.645, 9.153], [8.251, 4.642, 5.95], [5.05, 5.313, 13.114], [8.173, 8.779, 10.649], [3.324, 4.651, 15.086], [6.03, 10.327, 8.355], [4.247, 4.987, 6.187], [6.564, 0.265, 9.782], [10.263, 1.562, 8.438], [2.428, 8.51, 9.974], [8.074, 7.434, 7.359], [4.642, 2.486, 5.933], [9.298, 1.867, 5.666], [9.106, 3.44, 5.228], [0.259, 0.624, 12.196], [2.879, 0.58, 5.84], [7.298, 10.066, 11.028], [1.315, 6.052, 11.643], [4.71, 0.629, 7.814], [7.489, 8.835, 5.245], [1.982, 2.614, 11.11], [4.408, 0.924, 6.224], [4.845, 4.342, 10.66], [1.638, 10.309, 12.074], [7.22, 0.104, 7.302], [3.666, 5.705, 13.891], [5.75, 8.758, 8.118], [9.016, 5.047, 7.34], [2.831, 7.26, 6.284], [2.979, 0.666, 12.462], [1.931, 9.934, 10.53], [1.318, 0.357, 6.22], [1.547, 7.996, 7.011], [1.559, 3.524, 9.816], [2.517, 5.866, 12.773], [1.34, 4.963, 10.446], [7.268, 7.373, 5.925], [4.265, 6.544, 6.607], [6.11, 9.779, 12.088], [5.257, 3.793, 6.619], [1.049, 0.831, 7.757], [5.317, 3.996, 12.193], [5.643, 7.14, 5.965], [7.098, 10.354, 5.69], [9.539, 2.956, 11.772], [4.048, 8.293, 10.152], [0.276, 7.023, 7.293], [9.608, 1.426, 11.383], [4.272, 2.808, 12.709], [0.302, 3.015, 8.972], [8.124, 0.929, 5.028], [7.906, 7.16, 10.542], [9.144, 1.846, 19.698], [-0.16, 1.758, 23.2], [-0.159, 7.013, 23.198], [5.093, 2.911, 23.621], [1.639, 9.008, 12.984], [3.103, 3.068, 16.311], [8.594, 8.162, 23.622], [8.591, 9.598, 22.094], [1.273, 0.395, 16.583], [6.63, 5.082, 17.392], [1.585, 8.16, 23.624], [6.84, 7.014, 23.203], [6.84, 0.508, 21.613], [3.34, 0.508, 21.611], [1.59, 4.347, 22.101], [5.091, 8.162, 23.63], [8.591, 5.72, 23.571], [5.302, 9.68, 19.972], [2.478, 9.119, 16.275], [3.971, 7.132, 14.612], [8.634, 10.318, 15.93], [-0.209, 5.861, 19.533], [6.699, 9.05, 18.678], [5.022, 8.868, 17.243], [6.844, 3.235, 21.806], [3.34, 5.76, 21.616], [-0.156, 5.751, 21.618], [8.219, 4.542, 15.107], [-0.158, 3.225, 21.809], [3.34, 7.01, 23.202], [5.088, 0.47, 23.568], [1.589, 9.595, 22.093], [6.534, 0.426, 17.65], [-0.16, 8.475, 21.8], [1.593, 5.718, 23.572], [5.092, 4.351, 22.097], [3.363, 6.343, 17.913], [-0.211, 0.134, 19.463], [0.692, 9.481, 17.999], [5.09, 9.599, 22.099], [8.594, 4.349, 22.1], [6.944, 5.57, 19.413], [5.131, 4.708, 19.977], [8.102, 2.915, 17.742], [-0.36, 2.867, 18.106], [8.418, 9.77, 19.838], [1.588, 2.907, 23.629], [3.232, 3.397, 18.286], [3.341, 3.233, 21.812], [1.112, 1.772, 19.156], [1.75, 9.998, 20.101], [3.211, 5.093, 19.393], [6.005, 7.194, 18.848], [8.589, 0.468, 23.566], [3.341, 8.482, 21.813], [-0.16, 0.501, 21.615], [5.164, 2.508, 16.179], [3.256, 0.37, 18.046], [6.839, 5.761, 21.618], [8.602, 4.508, 20.04], [4.752, 0.242, 16.491], [8.591, 2.91, 23.626], [5.089, 5.72, 23.571], [3.019, 1.18, 15.67], [6.841, 1.764, 23.196], [3.067, 1.391, 19.685], [6.84, 8.482, 21.812], [1.589, 0.466, 23.565], [3.339, 1.76, 23.197], [7.091, 3.338, 16.192], [4.978, 1.991, 19.772], [1.422, 4.452, 20.024], [7.752, 1.608, 15.241], [1.415, 7.059, 19.463], [7.845, 9.59, 14.202], [2.625, 8.553, 18.546], [-0.275, 4.862, 17.811], [8.628, 6.798, 18.896], [8.06, 8.762, 16.998], [6.994, 1.66, 19.572], [6.514, 1.133, 13.504], [5.127, 6.739, 16.696], [0.051, 10.023, 15.272], [-0.029, 6.902, 15.572], [5.328, 10.172, 14.709], [6.299, 8.224, 13.716], [1.389, 7.986, 14.769], [1.112, 2.558, 16.608], [8.648, 6.429, 16.585], [9.793, 0.883, 17.38], [8.764, 4.682, 12.911], [6.843, 6.985, 15.201], [6.75, 3.39, 12.562], [1.635, 7.376, 10.771]]}, "run_times": ["melt and quench of 2 cells with the learned potential PET-MAD, 64 runs (166 atoms): 2,301 to 6,951 s each on 4 vCPUs (AMD EPYC, Intel Xeon).", "r²SCAN relaxation in VASP, 128 runs (166 atoms): 1,410 to 22,341 s each on 16 vCPUs (AMD EPYC, Intel Xeon).", "HSE06 single point in VASP, 4 runs (166 atoms): 1,555 to 2,785 s each on 16 vCPUs (AMD EPYC, Intel Xeon)."]}